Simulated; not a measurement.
{"series": "Selective deposition: HfCp₂Cl₂ [dichlorobis(cyclopentadienyl)hafnium], with no inhibitor, on two surfaces. The first is bare Cu(111), and the second is each member in turn", "what_changes": "the second surface", "about": "These values are gathered from the members' own records, and the series may have further members that aren't given here. A pair of members is compared in the methods that have both. The methods disagree on it if two put it in opposite orders, each by more than any stated margin, and it's otherwise too close to tell if one is within that margin. Signs are counted likewise. A percentage is null where the mean size is within the margin. Agreement between methods doesn't show that they're right.", "quantities": [{"quantity": "the precursor's binding energy on the first clean surface less that on the second, in eV, which is negative where the first binds it more strongly", "methods_and_checks": ["Plane-wave PAW DFT, on periodic slabs. Learned potentials quenched any glass and proposed the poses and paths, and r²SCAN+rVV10 refined the lowest, so it gives the structures, bond lengths and charges. The other functionals' energies are single points on those structures, with hybrids only where the slab has a gap. A lower pose or path may exist, and only a few sorts of first reaction were searched. This method's transition states missed our check against measurements: r²SCAN+rVV10 put 18 of 19, mostly of small molecules on silicon and metals, lower against the gas than experiments do, and was off by 0.38 eV on average (76% of their mean size, or 3.7 decades in a rate at 250 °C), and rev-vdW-DF2 by 0.30 eV (59%). A second check judged r²SCAN+rVV10's mean errors by pass marks that we fixed beforehand. Its measurements are mostly of small molecules, and its desorptions mostly of weakly bound ones, near 200 K. The 55 free-energy barriers to desorption from metals were 22% off, mostly too high, which passes, but is no better than guessing one value for all (rev-vdW-DF2 was 30% off, mostly too low, and misses). Without Au and Ag r²SCAN+rVV10's error is 32%, which would miss. The 31 on bare oxides and graphite were 18% off, which passes (rev-vdW-DF2 was 29% off, and misses). The 20 prefactors of desorption were 1.5 decades off, mostly too high, which only just passes, but is no better than guessing one value for all. The 16 free-energy barriers to a first reaction on metals were 26% off, mostly too low, which misses (rev-vdW-DF2 was 26% off, mostly too low, and misses). The 14 free-energy barriers to a layer's decomposition on metals were 51% off, mostly too high, which misses, and is no better than guessing one value for all (rev-vdW-DF2 was 50% off, and misses). The worst was four times too high, in a perfect layer that left its fragments no free site, and 3 more layers gave no value. The 10 chances that a precursor reacts at a collision were 4.2 decades off, too high in 8, which misses, and is no better than guessing one value for all (rev-vdW-DF2 was 4.0 decades off, too high in 8, and misses). About half of those references are our estimates from the dose that saturates a face, whereas the calculation is for its best site. The 12 chances that H₂ or CH₄ reacts at a collision with a metal were 1.6 decades off, too high in 12, which passes (rev-vdW-DF2 was 1.0 decades off, too high in 10, and passes). The 43 full layers' densities were 27% off, which misses. On metals the outcome was right for 42 of 43 molecules that react on heating, and 18 of 27 that leave whole, which misses. Another 5 of its slowest cases hadn't ended. No rate was checked for a precursor of Mo, Ru or Hf, on a native oxide, or for any precursor on a layer. These are calculated steps on ideal slabs, and no forecast of whether or where a film grows, even where the methods agree. A rule that we built on such steps called 22 of 50 published cases of selective deposition rightly (44%), where always saying “no selectivity” gets 25."], "members": [{"member": "AlN(0001), with NH₂ on three in four of the top Al atoms and NH₃ on the rest", "r²SCAN+rVV10": -0.25, "rev-vdW-DF2": -0.11, "optB88-vdW": -0.06}, {"member": "amorphous Al₂O₃ with 7.2 OH per nm²", "r²SCAN+rVV10": 0.39, "rev-vdW-DF2": 0.44, "optB88-vdW": 0.56}, {"member": "amorphous HfO₂ with 6.7 OH per nm²", "r²SCAN+rVV10": 0.34, "rev-vdW-DF2": 0.42, "optB88-vdW": 0.57}, {"member": "amorphous SiO₂ with 4.1 OH per nm²", "r²SCAN+rVV10": 0.31, "rev-vdW-DF2": 0.47, "optB88-vdW": 0.63}, {"member": "amorphous Ta₂O₅ with 4.7 OH per nm²", "r²SCAN+rVV10": 0.47, "rev-vdW-DF2": 0.52, "optB88-vdW": 0.65}, {"member": "amorphous TiO₂ with 4.1 OH per nm²", "r²SCAN+rVV10": 0.42, "rev-vdW-DF2": 0.43, "optB88-vdW": 0.56}, {"member": "hydroxylated monoclinic ZrO₂(-111), with 4.5 bridging OH per nm²", "note": "Its binding on ZrO₂ has these doubts. The face has rearranged under the bound molecule, in that 1 of its Zr–O bonds parted. The binding includes that, and no barrier to it was searched for.", "r²SCAN+rVV10": 0.61, "rev-vdW-DF2": 0.59, "optB88-vdW": 0.68}, {"member": "methylated amorphous SiO₂ (a model of SiOCH), with 2.8 Si–CH₃ and 1.4 OH per nm²", "r²SCAN+rVV10": -0.11, "rev-vdW-DF2": 0.06, "optB88-vdW": 0.14}, {"member": "β-Si₃N₄(0001) with 6.0 OH and 6.0 NH per nm²", "r²SCAN+rVV10": -0.22, "rev-vdW-DF2": -0.1, "optB88-vdW": -0.05}], "agreement": {"margin": 0.05, "all methods": {"on_each_member's_sign": {"agree": 7, "disagree": 1, "too_close_to_tell": 1}, "on_each_pair's_order": {"agree": 25, "disagree": 2, "too_close_to_tell": 9}}, "rev-vdW-DF2 against r²SCAN+rVV10": {"on_each_member's_sign": {"agree": 8, "disagree": 1}, "on_each_pair's_order": {"agree": 27, "disagree": 0, "too_close_to_tell": 9}, "mean_difference": 0.0844, "mean_absolute_difference_as_percent_of_the_mean_size": 25.6, "mean_absolute_difference_in_changes_between_members_as_percent_of_their_mean_size": 22.0}, "optB88-vdW against r²SCAN+rVV10": {"on_each_member's_sign": {"agree": 7, "disagree": 1, "too_close_to_tell": 1}, "on_each_pair's_order": {"agree": 25, "disagree": 2, "too_close_to_tell": 9}, "mean_difference": 0.191, "mean_absolute_difference_as_percent_of_the_mean_size": 55.1, "mean_absolute_difference_in_changes_between_members_as_percent_of_their_mean_size": 22.1}}}]}